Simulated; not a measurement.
{"formula": "YCu2", "space_group": "Imma", "property": "relaxed structure and ground state", "method": {"name": "PBEsol", "program": "dft", "in_general": "The crystal is relaxed with density functional theory in a plane-wave PAW code, using PBEsol, a GGA functional, with spin. DFT starts from a learned potential's guess (PET-MAD or PET-OMat) where that lies near the starting structure, and from the starting structure too where the guess goes far. A few collinear magnetic orders are tried wherever a moment survives, and the relaxation keeps the starting symmetry unless such an order lowers it. All this is at 0 K, for perfectly ordered crystals, without zero-point energy, spin–orbit coupling, a Hubbard U or long-range dispersion forces."}, "structure": {"cell": {"a": 4.223, "b": 6.737, "c": 7.227}, "sites": [["Y", "4e", 0, 0.25, 0.045], ["Cu", "8h", 0, 0.0535, 0.6645]], "relaxed_in": "PBEsol", "starting_structure": "a measured one from the Crystallography Open Database", "before_relaxation": {"space_group": "Imma", "cell": {"a": 4.308, "b": 6.891, "c": 7.303}, "sites": [["Y", "4e", 0, 0.25, 0.046], ["Cu", "8h", 0, 0.052, 0.662]]}}, "values": {"volume_Å3_per_atom": 17.14, "density_g_per_cm3": 6.98, "formation_energy_eV_per_atom": -0.252, "band_gap_eV": 0.0, "magnetic_order": "none"}, "measured": ["Measured at an unlisted temperature: a = 4.308 Å, b = 6.891 Å and c = 7.303 Å (Kejriwal and Ryba, Acta Crystallographica 16, 853, 1963; COD 2310298). The relaxed volume is 5.2% smaller. In the measured cell, the relaxed fractional coordinates put every atom within 0.03 Å of its measured place."], "notes_on_the_results": {"notes": ["Relaxed YCu₂: space group Imma, 6 atoms in the primitive cell, 17.14 Å³ per atom, 6.98 g/cm³", "Neighbours: Y has 12 Cu at 2.92 to 3.06 Å and 4 Y (2 at 3.43 and 2 at 3.64 Å). Cu has 4 Cu (2 at 2.45, 1 at 2.49 and 1 at 2.65 Å) and 6 Y at 2.92 to 3.06 Å.", "Formation energy: −0.252 eV per atom, from hcp Y (space group P6_3/mmc) and fcc Cu (space group Fm-3m).", "Magnetism: no moments. No lower state came from starting with parallel or opposed spins.", "Band gap (PBEsol): none, so it is a metal. The density of states at the Fermi level, averaged over about 0.1 eV, is 0.58 per eV per atom."]}, "run_times": {"this_calculation": ["PBEsol single point, 12 runs: from 3 s (6 atoms, 360 k-points, light settings) to 27 s (12 atoms, 160 k-points, spin-polarised, light settings) on 4 vCPUs, summing to 3.1 min.", "PBEsol relaxation (6 atoms, 360 k-points, 6 steps): 43 s on 4 vCPUs (Intel Xeon).", "PBEsol relaxation (6 atoms, 1,008 k-points, 6 steps): 35 s on 16 vCPUs (Intel Xeon).", "PBEsol single point with band energies (6 atoms, 500 k-points, bands at 356 k-points): 15 s on 4 vCPUs (AMD EPYC).", "Together these used 25 vCPU-minutes."]}}